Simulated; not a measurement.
{"formula": "Zr2VPt9", "space_group": "P4/mmm", "property": "electric field gradients and quadrupole couplings", "method": {"name": "r²SCAN", "program": "dft", "known_error": "These runs use the DFT code's usual PAW data, as the ground state did."}, "notes": ["The gradients are for atoms at rest. Vzz is the tensor's principal value of largest size. A coupling is the size of eQVzz/h, for the isotope's tabulated quadrupole moment Q (Stone, IAEA, INDC(NDS)-0833, 2021). A site's number counts its element's sites in the structure's order.", "Spin–orbit coupling is left out, which can move the gradients at and beside Pt. In our tests it moved some heavy elements' by next to nothing, and Bi's in Bi₂Se₃ by over half.", "The gradients are those of the magnetic state, whose order, uneven filling of the orbitals or slight distortion can give a site a gradient or an asymmetry that the structure's symmetry forbids. Where it makes a site's atoms differ, the largest is given. An NQR line leaves out the hyperfine field of that order, which would split it.", "The remaining notes are on the crystal's structure and ground state.", "r²SCAN can give a metal moments that are too large, or that the real one lacks, and can choose the wrong order."], "caution": "Some of these results are doubtful; see the notes after them.", "values": {"sites": {"Zr": {"Vzz_1e21_V_per_m2": -0.14, "asymmetry": 0.0, "isotope": "91Zr", "quadrupole_coupling_size_MHz": 0.602, "highest_NQR_line_MHz": 0.181}, "V": {"Vzz_1e21_V_per_m2": 0.6, "asymmetry": 0.0, "isotope": "51V", "quadrupole_coupling_size_MHz": 0.753, "highest_NQR_line_MHz": 0.161}, "Pt1": {"Vzz_1e21_V_per_m2": -3.24, "asymmetry": 0.0, "Vzz_axis": "along c"}, "Pt2": {"Vzz_1e21_V_per_m2": -8.73, "asymmetry": 0.29, "Vzz_axis": "at right angles to c"}, "Pt3": {"Vzz_1e21_V_per_m2": -9.63, "asymmetry": 0.0, "Vzz_axis": "along c"}, "Pt4": {"Vzz_1e21_V_per_m2": -6.32, "asymmetry": 0.18, "Vzz_axis": "at right angles to c"}}}, "structure": {"cell": {"a": 3.988, "c": 11.943}, "sites": [["Zr", "2g", 0, 0, 0.3291], ["V", "1a", 0, 0, 0], ["Pt", "1c", 0.5, 0.5, 0], ["Pt", "2e", 0, 0.5, 0.5], ["Pt", "2h", 0.5, 0.5, 0.3311], ["Pt", "4i", 0, 0.5, 0.1615]], "relaxed_in": "r²SCAN", "starting_structure": "a calculated one from the Alexandria database"}, "ground_state": {"method": "r²SCAN", "program": "dft", "energy_above_hull_meV_per_atom": 17, "magnetic_order": "ferromagnetic", "kind_of_order_is_decided_in_this_method": false}, "notes_on_the_results": {"notes": ["By Löwdin's projections in the DFT code, Pt2's d orbitals hold 8.98 electrons, and dxy + dx²−y² − (dxz + dyz)/2 − dz² is −0.01, with z along the axis of Vzz; Pt3's d orbitals hold 8.98 electrons, and dxy + dx²−y² − (dxz + dyz)/2 − dz² is 0.00, with z along the axis of Vzz; Pt4's d orbitals hold 8.98 electrons, and dxy + dx²−y² − (dxz + dyz)/2 − dz² is +0.02, with z along the axis of Vzz. These counts move charge from anions to cations, so they compare only between sites with like neighbours, and to about 0.03 electron. A positive imbalance makes Vzz more positive, but uneven p orbitals, which aren't counted, often outweigh it.", "The gradient at Pt1, Pt2, Pt3 and Pt4 is what is left of large parts that cancel.", "At Zr and V, a coarser mesh of k-points may change the gradient by up to a quarter, or by 0.04 × 10²¹ V/m² where it is small.", "We haven't compared a gradient at Pt1, Pt2, Pt3 and Pt4 with measurement, so the known error doesn't cover it.", "The remaining notes are on the crystal's structure and ground state.", "The magnetic order is undecided, since the lowest states are too close to rank with confidence."]}, "run_times": {"this_property": ["r²SCAN single point with electric field gradients (12 atoms, 968 k-points, spin-polarised): 79 s on 16 vCPUs (Intel Xeon).", "r²SCAN single point with electric field gradients on a coarser k-mesh as a check (12 atoms, 486 k-points, spin-polarised): 4.5 min on 4 vCPUs (Intel Xeon).", "r²SCAN single point (12 atoms, 648 k-points, spin-polarised): 87 s on 16 vCPUs (Intel Xeon).", "Together these used 62 vCPU-minutes."]}}